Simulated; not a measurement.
{"formula": "Co5MnO12", "space_group": "C2/m", "property": "magnetic ordering temperature, exchange couplings and magnons", "method": {"name": "r²SCAN+U+rVV10 (U = 2.3 eV on Co and 1.7 eV on Mn) fit to collinear orders' energies, with a classical Monte Carlo", "program": "The DFT code and UppASD 6.0.2", "known_error": "On oxides and fluorides with a U it was mostly too low, and came within a quarter of the measured ordering temperature for 7 of 9 in our first test but only 1 of 11 in a second, where it gave 0.1 to 2 times the measured one, and it was far too high for a ferromagnetic iodide."}, "notes": ["These values belong to the calculated collinear order, which may well not be the real one, and another order would have others.", "The couplings are from the energies of collinear orders, with the relaxed crystal held. 21 runs were made, in cells of up to 36 atoms. The k-meshes have 36 to 60 points.", "The Curie–Weiss temperature is much rougher than an ordering temperature, and can have the wrong sign where couplings compete.", "A coupling's neighbours are the number of such pairs that an atom of its first site has, on average.", "With a U the couplings and magnons may still be too strong. Classical spins order too low, which can hide that in the temperature.", "An element's sites are numbered as they come in the structure.", "The remaining notes are on the crystal's structure and ground state.", "In our tests on oxides, the gap in r²SCAN with a U missed measured ones by 0.5 eV on average, and was about as often too wide as too narrow.", "r²SCAN+U+rVV10 can choose the wrong magnetic order, or give one to a crystal that really has none."], "values": {"neel_temperature_K": null, "mean_field_temperature_K": null, "curie_weiss_temperature_K": -9.2, "model_keeps_the_order": null, "magnon_bandwidth_meV": null, "mean_spins_with_what_they_induce_μB": {"Co1": 1.0, "Co2": 1.0, "Co3": 1.0, "Mn": 3.0}, "chief_couplings": [{"pair": "Co3–Mn", "distance_Å": 2.8, "neighbours": 1, "spins": "parallel", "J_meV": 2.94}, {"pair": "Co3–Mn", "distance_Å": 2.82, "neighbours": 2, "spins": "opposed", "J_meV": 0.83}, {"pair": "Co1–Co2", "distance_Å": 2.8, "neighbours": 2, "spins": "parallel", "J_meV": -1.67}, {"pair": "Co1–Co2", "distance_Å": 2.82, "neighbours": 4, "spins": "opposed", "J_meV": -4.62}, {"pair": "Co2–Co2", "distance_Å": 2.8, "neighbours": 1, "spins": "parallel", "J_meV": -1.35}, {"pair": "Co2–Co2", "distance_Å": 2.82, "neighbours": 2, "spins": "opposed", "J_meV": -4.75}, {"pair": "Co2–Co2", "distance_Å": 4.86, "neighbours": 4, "spins": "opposed", "J_meV": -0.34}, {"pair": "Co3–Co3", "distance_Å": 2.8, "neighbours": 1, "spins": "parallel", "J_meV": -2.43}, {"pair": "Co3–Co3", "distance_Å": 2.82, "neighbours": 2, "spins": "opposed", "J_meV": -5.22}, {"pair": "Co3–Co3", "distance_Å": 4.86, "neighbours": 4, "spins": "opposed", "J_meV": -0.34}, {"pair": "Co1–Mn", "distance_Å": 4.65, "neighbours": 2, "spins": "opposed", "J_meV": 0.13}, {"pair": "Co1–Co3", "distance_Å": 4.65, "neighbours": 4, "spins": "parallel", "J_meV": 0.06}, {"pair": "Co2–Co3", "distance_Å": 4.65, "neighbours": 2, "spins": "parallel", "J_meV": 0.22}, {"pair": "Co2–Mn", "distance_Å": 4.65, "neighbours": 2, "spins": "parallel", "J_meV": 0.22}, {"pair": "Co1–Co1", "distance_Å": 4.86, "neighbours": 4, "spins": "opposed", "J_meV": -0.23}]}, "structure": {"cell": {"a": 4.902, "b": 8.388, "c": 8.879, "beta": 79.06}, "sites": [["Co", "2a", 0, 0, 0], ["Co", "4g", 0, 0.3333, 0], ["Co", "4h", 0, 0.1667, 0.5], ["Mn", "2d", 0, 0.5, 0.5], ["O", "4i", 0.2022, 0, 0.392], ["O", "4i", 0.3695, 0, 0.8935], ["O", "8j", 0.1306, 0.1666, 0.1062], ["O", "8j", 0.2053, 0.331, 0.392]], "relaxed_in": "r²SCAN+U+rVV10 (U = 2.3 eV on Co and 1.7 eV on Mn)", "starting_structure": "a calculated one from the Materials Project"}, "ground_state": {"method": "r²SCAN+U+rVV10", "program": "dft", "energy_above_hull_meV_per_atom": 183, "magnetic_order": "antiferromagnetic"}, "notes_on_the_results": {"notes": ["They are fitted to E = −Σ J e·e over pairs of unit vectors, so a positive J favours parallel spins. There are 16 couplings, out to 4.9 Å, which take in those of longer bonds. Of the couplings, 1 is too small to tell from none, and taken as none. The fit has no separate term for one bond within that reach, at 4.86 Å, so its coupling is either missing or taken in by others. The fit misses the energies by 0.06 meV per spin, where those energies span 16 meV per spin.", "All of one atom's couplings add up to: Co1 +16.1, Co2 +18.0, Co3 +11.2, Mn +3.22 meV. In such a sum each counts as positive where it favours this order. In the model, parallel spins lie 13 meV per spin above this order, with the structure held.", "Cooled in UppASD, the model ends in a spiral or canted state, 0.10 meV per spin below this order. That gain is 1.5% of the cooled state's energy. In that state the Co3–Co3 pairs at 2.80 Å that are parallel in this order have a mean cosine of −0.41, and the Co3–Mn pairs at 2.82 Å that are opposed in this order have a mean cosine of −0.50. The gain is under twice what the fit misses its own energies by, so it doesn't show which state is really lower.", "In a classical Monte Carlo (UppASD) the cooled state orders at 29 K, against 65 K in mean field. Since that state isn't the collinear order that was calculated, neither of its temperatures is given as a value.", "With the same couplings, quantum spins that all had one S would have mean-field and Curie–Weiss temperatures (S + 1)/S times as large as these classical ones. But the model's moments differ in size, and if the real spins do too, no such factor holds."]}, "run_times": {"this_property": ["r²SCAN+U+rVV10 single point, 21 runs (spin-polarised): from 10 s (18 atoms, 60 k-points) to 36 s (36 atoms, 36 k-points) on 16 vCPUs (AMD EPYC), summing to 6.6 min.", "UppASD, classical Heisenberg Monte Carlo temperature scan with the model's ground state (12 spins and 84 couplings per cell, supercells of some thousands of spins): 61 s on 16 vCPUs (AMD EPYC).", "Together these used 2.0 vCPU-hours."]}}